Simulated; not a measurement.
{"formula": "Fe2Ni6Ir", "space_group": "C2/m", "property": "relaxed structure and formation energy", "method": {"name": "r²SCAN", "program": "dft", "known_error": "On magnetic metals in our tests, it missed measured formation enthalpies by 0.08 eV per atom and volumes by 2% on average. Its competing phases and elements may have used any of our builds. Put on one zero, their energies agreed within 0.13 meV per atom in nine of ten, but about one magnetic run in fifty ended in another state."}, "notes": ["A learned potential took the relaxation's first steps, and DFT finished it. No distortion of lower symmetry was looked for, except any that an order of spins or orbitals brings, so the crystal may be unstable against one.", "The values with spin–orbit coupling rest on a further run, with no atom moved and the spins started along c. All the others leave it out.", "The hull is built from a list of measured and predicted phases of these elements, in the same method. Most of those were relaxed by a learned potential and then loosely by DFT, which in a few left the potential's cell as it was.", "In our tests the cohesive energies of 22 transition metals missed by 0.4 eV per atom on average, and a compound carries its elements' errors in proportion.", "The states at the Fermi level are averaged over about 0.1 eV.", "A label such as Ni1 counts that element's sites, in the structure's order.", "The formation energy is relative to ferromagnetic bcc Fe, ferromagnetic fcc Ni and fcc Ir.", "Our list of phases has no other structure of this formula, so none was compared.", "r²SCAN puts the magnetic metals Cr, Fe and Co too low in energy beside many of their compounds, so one that has been made can seem unstable, most of all where that element is among its competing phases. In our tests, the formation energies of CoSb, Co₂P, Zr₂Co, HfCo₂, FeGe, FeSi and Cr₃Si lay about 0.1 to 0.2 eV per atom above measured ones, but those of Pt's alloys with Cr or Fe (CrPt₃, FePt, FePt₃ and Fe₃Pt) lay about as far below.", "r²SCAN can give a metal moments that are too large, or that the real one lacks, and can choose the wrong order."], "values": {"formation_energy_eV_per_atom": -0.065, "energy_above_hull_meV_per_atom": 53, "cohesive_energy_eV_per_atom": 4.99, "band_gap_eV": 0.0, "states_at_fermi_level_per_eV_per_atom": 0.78, "unenhanced_sommerfeld_coefficient_mJ_per_K2_per_mol_of_atoms": 1.83, "density_g_per_cm3": 10.66, "volume_Å3_per_atom": 11.35, "magnetic_order": "ferromagnetic", "kind_of_order_is_decided_in_this_method": true, "net_moment_μB_per_formula_unit": 10.97, "formation_energy_with_spin_orbit_eV_per_atom": -0.065, "band_gap_with_spin_orbit_eV": 0.0, "states_at_fermi_level_with_spin_orbit_per_eV_per_atom": 0.8, "dimensions_of_bonding": 3, "is_polar": false, "nearest_neighbours_Å": {"Fe–Ni": 2.46, "Ni–Ni": 2.46, "Fe–Ir": 2.53}, "neighbours": {"Fe": "9 Ni at 2.46 to 2.62 Å, 2 Ir at 2.53 Å and 1 Fe at 2.57 Å [cuboctahedron]", "Ni1": "7 Ni at 2.49 to 2.54 Å, 4 Fe (2 at 2.49 and 2 at 2.56 Å) and 1 Ir at 2.55 Å [cuboctahedron]", "Ni2": "3 Fe (1 at 2.46 and 2 at 2.51 Å), 8 Ni at 2.49 to 2.52 Å and 1 Ir at 2.55 Å [cuboctahedron]", "Ni3": "8 Ni at 2.46 to 2.54 Å, 2 Fe at 2.53 and 2.62 Å and 2 Ir at 2.55 Å [cuboctahedron]", "Ir": "4 Fe at 2.53 Å and 8 Ni at 2.55 Å [cuboctahedron]"}, "shortest_distances_of_other_pairs_Å": {"Ir–Ir": 3.55}, "lowest_mixture_of_other_formulas": [{"formula": "FeNi3", "space_group": "Pm-3m", "share_of_atoms": 0.844, "formation_energy_eV_per_atom": -0.13, "structure_is_from": "the Materials Project"}, {"formula": "FeIr7", "space_group": "Fm-3m", "share_of_atoms": 0.089, "formation_energy_eV_per_atom": -0.071, "structure_is_from": "Alexandria"}, {"formula": "NiIr", "space_group": "I4_1/amd", "share_of_atoms": 0.067, "formation_energy_eV_per_atom": -0.021, "structure_is_from": "Alexandria"}], "energy_above_that_mixture_meV_per_atom": 53}, "structure": {"cell": {"a": 10.741, "b": 3.547, "c": 5.653, "beta": 108.43}, "sites": [["Fe", "4i", 0.4396, 0, 0.6627], ["Ni", "4i", 0.1122, 0, 0.6637], ["Ni", "4i", 0.2247, 0, 0.3341], ["Ni", "4i", 0.3286, 0, 0.9967], ["Ir", "2a", 0, 0, 0]], "relaxed_in": "r²SCAN", "before_relaxation": {"source": "a calculated one from the Alexandria database", "space_group": "C2/m", "cell": {"a": 10.79, "b": 3.587, "c": 5.671, "beta": 108.43}, "sites": [["Fe", "4i", 0.4409, 0, 0.6616], ["Ni", "4i", 0.111, 0, 0.6633], ["Ni", "4i", 0.2241, 0, 0.3357], ["Ni", "4i", 0.3302, 0, 0.9962], ["Ir", "2a", 0, 0, 0]]}}, "run_times": {"relaxation_and_ground_state": ["The learned potential PET-OMat, first guess at the structure, which DFT may not use (9 atoms): 7 s on 4 vCPUs (AMD EPYC).", "r²SCAN single point, 2 runs (9 atoms): 12 s (108 k-points, spin-polarised) and 14 s (525 k-points, light settings) on 4 vCPUs (AMD EPYC).", "r²SCAN single point, 19 runs (spin-polarised): from 10 s (9 atoms, 560 k-points, light settings) to 76 s (18 atoms, 280 k-points, light settings) on 16 vCPUs (AMD EPYC), summing to 11 min.", "r²SCAN relaxation, 2 runs (spin-polarised): 21 s (9 atoms, 432 k-points, 6 steps) and 44 s (18 atoms, 225 k-points, 5 steps) on 16 vCPUs (AMD EPYC).", "r²SCAN single point with band energies, 2 runs (9 atoms, 972 k-points, bands at 293 k-points, spin-polarised): 28 to 31 s each on 16 vCPUs (AMD EPYC).", "r²SCAN single point with density of states (9 atoms, 225 k-points, 1,800-point k-mesh for the density of states, spin-polarised): 17 s on 16 vCPUs (AMD EPYC).", "r²SCAN+SOC single point with density of states (9 atoms, 225 k-points, 1,800-point k-mesh for the density of states): 65 s on 16 vCPUs (AMD EPYC).", "Together these used 3.8 vCPU-hours."]}}